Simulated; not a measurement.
{"formula": "Ni2CuZn8", "space_group": "C2/m", "property": "plasma frequency and Fermi velocity", "method": {"name": "r²SCAN", "program": "The DFT code and BoltzTraP2 26.3.1", "known_error": "In our tests on 28 metals, its plasma frequencies missed the measured ones by 13% in the median and were mostly too high, most of all in the magnets Fe and FeSn, at 1.7 and 2.6 times the measured."}, "notes": ["BoltzTraP2 interpolated the bands from 3007 irreducible k-points. The sums over the Fermi surface are at 300 K, without spin–orbit coupling. The plasma frequency is Drude's, unscreened. All electrons are taken to have one mean free path λ, which isn't calculated. Correlations that make electrons heavier are left out."], "values": {"plasma_frequency_eV": 6.66, "rms_fermi_velocity_1e5_m_per_s": 8.37, "resistivity_times_mean_free_path_1e-16_ohm_m2": 9.95, "lowest_plasma_frequency_eV": 6.0, "highest_plasma_frequency_eV": 7.44, "resistivity_times_mean_free_path_along_best_axis_1e-16_ohm_m2": 8.84, "resistivity_times_mean_free_path_along_worst_axis_1e-16_ohm_m2": 11.0}, "structure": {"cell": {"a": 13.033, "b": 3.8, "c": 6.038, "beta": 110.06}, "sites": [["Ni", "4i", 0.2764, 0, 0.3546], ["Cu", "2a", 0, 0, 0], ["Zn", "4i", 0.1032, 0, 0.4565], ["Zn", "4i", 0.1805, 0, 0.9111], ["Zn", "4i", 0.3553, 0, 0.7996], ["Zn", "4i", 0.4561, 0, 0.2707]], "relaxed_in": "r²SCAN", "starting_structure": "a calculated one from the Alexandria database"}, "ground_state": {"method": "r²SCAN", "program": "dft", "energy_above_hull_meV_per_atom": 57, "magnetic_order": "none"}, "notes_on_the_results": {"notes": ["The plasma frequency is 7.44 eV at 14° from [101], 6.47 along b and 6.00 at 21° from c, with a root mean square of 6.66. On their own k-mesh, these sums have 0.31 states per eV and atom at the Fermi level.", "The resistivity times λ is 8.84 × 10⁻¹⁶ Ω m² at 16° from the normal to the bc plane, 10.3 along b and 11.0 at 16° from c, with a harmonic mean of 9.95."]}, "run_times": {"this_property": ["r²SCAN single point with band energies, 8 runs (11 atoms, 360 k-points): from 16 s (bands at 153 k-points) to 38 s (bands at 1,503 k-points) on 16 vCPUs (AMD EPYC), summing to 3.5 min.", "BoltzTraP2, band interpolation and Boltzmann transport, 4 runs (11 atoms, 6 bands): from 12 s (414 irreducible k-points) to 70 s (3,007 irreducible k-points) on 4 vCPUs (AMD EPYC), summing to 2.0 min.", "Together these used 63 vCPU-minutes."]}}